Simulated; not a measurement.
{"formula": "Sr4P2IBr", "space_group": "R-3m", "property": "spin–orbit splittings at the band edges", "method": {"name": "r²SCAN with spin–orbit coupling", "program": "dft", "known_error": "In our tests on 11 semiconductors with no atom heavier than tellurium, r²SCAN's split-off energies were typically 5% under the measured ones (in Carrier and Wei, arXiv:cond-mat/0403409), while its gaps are usually too narrow, and its spin splittings have had only one test against measurement (Sakano et al., arXiv:1205.3005)."}, "notes": ["The bands, and so the gap, were made self-consistent with spin–orbit coupling, with no atom moved.", "The crystal has an inversion, which with time reversal keeps every level twofold, so no band's spins are split.", "Coordinates of k are in the reciprocal axes of the conventional cell.", "The remaining notes are on the crystal's structure and ground state.", "The gap in r²SCAN+rVV10 is typically 20 to 30% too narrow, by our tests."], "values": {"r²SCAN_gap_without_the_coupling_eV": 1.84, "r²SCAN_gap_with_the_coupling_eV": 1.82, "valence_top_at": "Γ", "conduction_bottom_at": "zone-boundary point k = (0, 0.5, 1)", "valence_spin_splitting_meV": 0, "valence_spin_splitting_coefficient_α_eV_Å": 0, "conduction_spin_splitting_meV": 0, "conduction_spin_splitting_coefficient_α_eV_Å": 0}, "structure": {"cell": {"a": 4.477, "c": 45.223}, "sites": [["Sr", "6c", 0, 0, 0.12], ["Sr", "6c", 0, 0, 0.3858], ["P", "6c", 0, 0, 0.2471], ["I", "3a", 0, 0, 0], ["Br", "3b", 0, 0, 0.5]], "relaxed_in": "r²SCAN+rVV10", "starting_structure": "a calculated one, made by putting other elements into a structure from the Materials Project or the Crystallography Open Database and relaxing it with the learned potential PET-OMat"}, "ground_state": {"method": "r²SCAN+rVV10", "program": "dft", "energy_above_hull_meV_per_atom": 1, "magnetic_order": "none"}, "notes_on_the_results": {"notes": ["Without the coupling, neither edge is a threefold level that lies clear of the other bands, so no split-off energy is given."]}, "run_times": {"this_property": ["r²SCAN single point, 2 runs (8 atoms): 8 s (49 k-points) and 8 s (169 k-points) on 4 vCPUs (Intel Xeon).", "r²SCAN single point with band energies, 2 runs (8 atoms, 49 k-points): 8 s (bands at 9 k-points) and 14 s (bands at 42 k-points) on 4 vCPUs (Intel Xeon).", "r²SCAN+SOC single point with band energies (8 atoms, 49 k-points, with a search for the band edges over many further k-points): 25 s on 16 vCPUs (Intel Xeon).", "Together these used 9.2 vCPU-minutes."]}}